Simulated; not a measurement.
{"formula": "LaBiCu2O2S2", "space_group": "P4mm", "property": "point defect", "of": {"defect": "interstitial H"}, "method": {"name": "r²SCAN supercell at one k-point, searched from several starting structures in PBEsol, corrected for its size, and set against HSE06's band edges", "program": "VASP 6.6.1, with our DFT code for the band edges and the permittivity, and pydefect 0.10.1 for the correction", "known_error": "Hydrogen's levels were 0.07 eV from measured ones on average in eight semiconductors; formation energies were 0.5 eV off for Schottky and Frenkel pairs, nearly all in halides, and a like calculation of neutral oxygen vacancies was 0.8 eV off."}, "notes": ["Charges from +1 to −1 were calculated, in a supercell of 64 atoms whose images lie 11.1 Å apart. There, at one mean-value k-point, away from Γ, VASP relaxed twelve defect structures with PBEsol, and then, with r²SCAN, the best at each charge that the defect held. A relaxation stops, often at its first step in the second functional, once it is predicted to gain under 4 meV more in the first or 8 meV in the second, and that gain is counted. One that runs out of steps may have up to 50 meV left. The size correction (after Kumagai and Oba) uses a static permittivity of 22 to 44 by axis.", "H₂ is taken as no richer than at 1000 K and 1 bar, and all else is at 0 K. Steam and hydrogen's other gaseous compounds are counted only as solids at 0 K, so in a crystal that hydrogen reduces easily the true formation energy is higher.", "Only its likeliest places were calculated, so a lower one may have been missed. Only the nearest neighbours are listed, so longer bonds may be left out.", "The remaining notes are on the crystal's structure and ground state.", "r²SCAN binds monovalent Cu in oxides too weakly against divalent Cu and the metal, by about 0.1 eV for each Cu atom in our test against measurement. So it makes Cu₂O unstable against CuO and Cu, though the real one is stable.", "The ground state's two gaps alone don't show whether spin–orbit coupling has inverted the bands.", "r²SCAN puts Cu's and Ag's filled d levels too high, so such a compound's gap is typically 0.6 to 1.1 eV too narrow, and can close.", "With spin–orbit coupling a gap in r²SCAN is usually too narrow, unless the bands are inverted, so it needn't be nearer the real one than the gap without."], "structure": {"cell": {"a": 3.924, "c": 8.579}, "sites": [["La", "1a", 0, 0, 0], ["Bi", "1b", 0.5, 0.5, 0.2965], ["Cu", "2c", 0.5, 0, 0.6567], ["O", "2c", 0.5, 0, 0.1614], ["S", "1a", 0, 0, 0.5071], ["S", "1b", 0.5, 0.5, 0.8286]], "relaxed_in": "r²SCAN", "starting_structure": "a calculated one from the Open Quantum Materials Database"}, "values": {"host_band_gap_eV": 1.42, "stable_charges": [1, 0], "transition_levels": [{"charges": "+1/0", "above_valence_band_eV": 1.42, "below_conduction_band_eV": 0.0, "kind": "shallow donor"}], "formation_energy_with_fermi_level_at_valence_band_top_eV": {"+1": 0.47, "0": 1.88, "-1": 3.44}, "formation_energy_with_fermi_level_in_mid_gap_eV": 1.18, "growth_for_these_energies": {"favours_the_defect": "most", "chemical_potentials_from_elements_at_0_K_eV": {"H": -0.71}, "in_equilibrium_with": ["H₂ gas at 1000 K and 1 bar"]}}, "ground_state": {"method": "r²SCAN", "program": "our DFT code", "energy_above_hull_meV_per_atom": 2, "magnetic_order": "none"}, "notes_on_the_results": {"notes": ["Aligned by the mean electrostatic potential, HSE06's valence-band top lies 0.66 eV below r²SCAN's, and its conduction-band bottom 0.01 eV above r²SCAN's, whose gap is 0.75 eV with the supercell's settings. These values leave out spin–orbit coupling, which narrows the ground state's gap by 0.22 eV. Unless it is said below, a deep level stays put while those edges move, so its depth changes by that edge's shift.", "The level (+1/0) is shallow: no deeper state of its electron was found by a search that began in PBEsol, and a hydrogen-like model with a calculated band mass of 0.3 free-electron masses binds it by under 0.01 eV. No negative state was found to be stable in the gap (though the crossing (+1/−1) lies only 0.07 eV inside the conduction band).", "At a charge of +1, it has 1 O at 0.98 Å.", "At a charge of −1 it or the atoms near it can rearrange, but the best such structure that was found misses being stable by 0.13 eV where it comes nearest: it has 3 Cu at 1.66 to 1.78 Å, and 2 Cu atoms have moved 0.6 to 0.7 Å towards it."]}, "run_times": {"this_property": ["Our DFT code, r²SCAN single point, 2 runs (8 atoms): 11 s (64 k-points) and 16 s (294 k-points) on 4 vCPUs (Intel Xeon).", "Our DFT code, HSE06 single point (8 atoms, 128 k-points): 41 s on 16 vCPUs (Intel Xeon).", "Our DFT code, r²SCAN single point with band energies (8 atoms, 128 k-points, bands at 4 k-points): 11 s on 4 vCPUs (Intel Xeon).", "Our DFT code, r²SCAN DFPT Γ-point phonons, permittivity and Born charges with their ground state (8 atoms, 294 k-points, further k-points of its own for the field's response): 53 s on 16 vCPUs (AMD EPYC).", "pydefect, finite-size charge corrections, 12 runs: 2 to 3 s each on 4 vCPUs (AMD EPYC), summing to 28 s.", "Its runs, timed or not, include those on the perfect crystal, and any on an element, but not those behind its hull of competing phases."]}}